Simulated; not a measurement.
{"formula": "C5H9Cl5MoNO2", "space_group": "P2_1", "property": "band gap", "method": {"name": "HSE06, without phonons or spin–orbit coupling", "program": "dft", "known_error": "In our one test on a magnet of a 4d or 5d metal HSE06's gap was about 2 eV wider than the measured one, and in 44 magnetic insulators of 3d metals it missed by 0.7 eV on average."}, "notes": ["The least direct gap is taken within one spin.", "HSE06's band edges were sought on its k-mesh, at points where the ground state's bands lie at or near their edges, and where its own levels pointed to a narrower gap. So a place that symmetry doesn't fix is usually taken from those bands, and is only rough.", "Excitations within a partly filled d shell can absorb light far below this gap.", "An atomic sphere holds only a third to three quarters of a 4d or 5d ion's spin.", "Coordinates of k are in the reciprocal axes of the conventional cell.", "The remaining notes are on the crystal's structure and ground state.", "r²SCAN+rVV10 can choose the wrong magnetic order, or give one to a crystal that really has none."], "caution": "The crystal's structure or ground state is in some doubt; see the notes after the results.", "structure": {"cell": {"a": 7.994, "b": 6.532, "c": 11.443, "beta": 96.25}, "sites": [["N", "2a", 0.1427, 0.0051, 0.2106], ["H", "2a", 0.0391, 0.8751, 0.6475], ["H", "2a", 0.049, 0.298, 0.1606], ["H", "2a", 0.0664, 0.6129, 0.6161], ["H", "2a", 0.0853, 0.8644, 0.1987], ["H", "2a", 0.1085, 0.6071, 0.8304], ["H", "2a", 0.2146, 0.0245, 0.142], ["H", "2a", 0.2176, 0.1918, 0.4831], ["H", "2a", 0.2667, 0.3353, 0.3604], ["H", "2a", 0.3849, 0.0113, 0.3103], ["Mo", "2a", 0.3825, 0.0802, 0.8563], ["C", "2a", 0.009, 0.1696, 0.2114], ["C", "2a", 0.01, 0.222, 0.3407], ["C", "2a", 0.1955, 0.2045, 0.3878], ["C", "2a", 0.2162, 0.8246, 0.3968], ["C", "2a", 0.2529, 0.011, 0.3262], ["O", "2a", 0.0949, 0.7187, 0.3805], ["O", "2a", 0.3223, 0.8577, 0.7979], ["Cl", "2a", 0.1294, 0.1899, 0.9296], ["Cl", "2a", 0.3239, 0.3108, 0.7009], ["Cl", "2a", 0.3311, 0.5714, 0.1784], ["Cl", "2a", 0.3705, 0.7875, 0.5178], ["Cl", "2a", 0.478, 1.0057, 0.0559]], "relaxed_in": "r²SCAN+rVV10", "starting_structure": "a measured one from the Crystallography Open Database"}, "values": {"band_gap_eV": 3.0, "gap_type": "between opposite spins", "valence_top_at": "near k = (0.33, 0, 0)", "conduction_bottom_at": "near k = (0.25, 0, 0.28)", "least_direct_gap_eV": 3.4, "least_direct_gap_at": "zone-boundary point k = (0.5, 0, −0.5)", "sizes_of_the_largest_moments_within_atomic_spheres_μB": {"Mo": 0.38}}, "ground_state": {"method": "r²SCAN+rVV10", "program": "dft", "energy_above_hull_meV_per_atom": 144, "band_gap_eV": 1.8, "magnetic_order": "ferromagnetic", "kind_of_order_is_decided_in_this_method": false}, "notes_on_the_results": {"notes": ["The valence top is in the majority spin, and the conduction bottom in the other.", "At their nearest, the two edges' k-points lie 0.16 Å⁻¹ apart.", "The remaining notes are on the crystal's structure and ground state.", "The magnetic order is undecided, since the lowest states are too close to rank with confidence."]}, "run_times": {"this_property": ["HSE06 single point with band energies (46 atoms, 18 k-points, bands at 8 k-points, spin-polarised): 2.2 min on 32 vCPUs (AMD EPYC)."]}}